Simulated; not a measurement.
{"formula": "ZnTiO3", "space_group": "R3c", "property": "second-order optical susceptibility", "method": {"name": "r²SCAN perturbation theory to third order, for the electrons at low frequency with the ions held", "program": "The DFT code, with our own scripts for the figures over directions", "known_error": "In our tests on 17 crystals with gaps over 1.5 eV in r²SCAN, a main entry was typically 15% from the one measured with infrared light and at worst 3 times it, in NaNO₂, and small entries were far rougher."}, "notes": ["The response has local fields but no excitons, and keeps r²SCAN's own gap, which is about 3.3 eV on its k-mesh, though a mesh can miss the band edges.", "d is half of χ⁽²⁾, in Voigt's notation with x along a and z along c. Symmetry, and Kleinman's at low frequency, gives the entries that aren't listed, and all change sign in the inverted crystal.", "A powder's d is Kurtz and Perry's root mean square over orientations, which ignores phase matching. The largest d is a size, without its sign.", "r²SCAN can make the gap of an oxide of Zn far too narrow and the electrons' response too large, as in our tests it made ZnO's d₃₃ three times what Zu et al. (arXiv:2304.14532) measured.", "The remaining notes are on the crystal's structure and ground state.", "A real form can lie above another if it is made at high pressure or temperature. DFT can also misrank two forms, as r²SCAN puts rutile above anatase, and hcp Co above bcc.", "In a wide-gap oxide of Ti, V, Nb, Ta, Mo or W, the gap in r²SCAN is typically 0 to 15% below the measured edge of absorption, by our tests."], "structure": {"cell": {"a": 5.084, "c": 13.745}, "sites": [["Zn", "6a", 0, 0, 0], ["Ti", "6a", 0, 0, 0.2206], ["O", "18b", 0.0431, 0.3434, 0.2833]], "relaxed_in": "r²SCAN", "starting_structure": "a calculated one from the Materials Project"}, "values": {"powder_d_pm_per_V": 11.0, "largest_d_with_pump_and_harmonic_polarised_alike_pm_per_V": 25.6, "light_polarised_for_that_d": "along c", "d_pm_per_V": {"d33": -25.6, "d31": -0.22, "d22": 0.22}, "refractive_indices_for_light_polarised": {"across c": 2.398, "along c": 2.255}, "miller_ratio_pm_per_V": 0.118}, "ground_state": {"method": "r²SCAN", "program": "dft", "energy_above_hull_meV_per_atom": 35, "magnetic_order": "none"}, "notes_on_the_results": {"notes": ["Miller's ratio is the powder's d over the cube of the mean linear susceptibility. The run bounds its own numerical error at 0.09 pm/V in an entry of d.", "The remaining notes are on the crystal's structure and ground state.", "Another structure of this formula, one from the Materials Project in space group R-3, lies 26 meV per atom below the crystal."]}, "run_times": {"this_property": ["r²SCAN DFPT Raman tensors and χ⁽²⁾ with their ground state (10 atoms, 3×3×3 k-mesh, 6×6×6 k-mesh for the field's response in a reduced basis): 2.1 min on 16 vCPUs (AMD EPYC)."]}}